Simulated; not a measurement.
{"formula": "MnNiP2", "space_group": "Pmc2_1", "property": "magnetic ground state among collinear orders", "method": {"name": "r²SCAN", "program": "dft", "known_error": "On metals of V to Ni other than oxides and halides in our tests, it told rightly whether a magnet has a net moment or is an antiferromagnet in 82 of 96, made strong magnets' net moments 14% too large on average, and gave moments to 13 of 22 that have no magnetic order. Its competing phases and elements may have used any of our builds. Put on one zero, their energies agreed within 0.13 meV per atom in nine of ten, but about one magnetic run in fifty ended in another state."}, "notes": ["The moments are spins alone, and a site's is that within a sphere whose radius is about 0.4 of its atom's shortest bond.", "Plain r²SCAN's moments in the antiferromagnetic metals that we tested were about right where the measured ones are large, but 1 to 2 μB too high where those are about 2 μB or less. Plain r²SCAN also gives moments, small or large, to many metals that have no magnetic order."], "caution": "Some of these results are doubtful; see the notes after them.", "structure": {"cell": {"a": 3.263, "b": 5.726, "c": 5.184}, "sites": [["Mn", "2a", 0, 0.0562, 0], ["Ni", "2b", 0.5, 0.4563, -0.0084], ["P", "2a", 0, 0.3233, 0.684], ["P", "2b", 0.5, 0.1718, 0.2989]], "relaxed_in": "r²SCAN", "starting_structure": "a calculated one from the Materials Project"}, "values": {"magnetic_order": "antiferromagnetic", "kind_of_order_is_decided_in_this_method": true, "net_moment_μB_per_formula_unit": 0.0, "site_moments_μB": {"Mn": [1.96, -1.96]}, "list_of_orders": [{"order": "the ground state's order (spins opposed in all of the Mn–Mn pairs at 2.65 Å, none at 5.66 Å and all at 5.68 Å)", "energy_meV_per_magnetic_atom": -43}, {"order": "spins opposed in all of the Mn–Mn pairs at 2.65 Å, all at 5.66 Å and none at 5.68 Å (1.5 μB on Mn)", "energy_meV_per_magnetic_atom": -35}, {"order": "spins opposed in half of the Mn–Mn pairs at 2.65 Å, half at 5.66 Å and all at 5.68 Å (1.5 μB on Mn)", "energy_meV_per_magnetic_atom": -26}, {"order": "spins opposed in half of the Mn–Mn pairs at 2.65 Å, half at 5.66 Å and half at 5.68 Å (1.4 μB on Mn)", "energy_meV_per_magnetic_atom": -21}, {"order": "parallel spins (1.2 μB on Mn)", "energy_meV_per_magnetic_atom": 0}]}, "ground_state": {"method": "r²SCAN", "program": "dft", "energy_above_hull_meV_per_atom": 53}, "notes_on_the_results": {"notes": ["By their coarse meshes of k-points, the list's energies can be several meV off.", "Spins are opposed in all of the Mn–Mn pairs at 2.67 Å and in none at 3.26 Å. The spins form alternating (012) layers, 2.4 Å apart.", "This is the lowest state found from 20 collinear starts. The list's distances and energies, per Mn, are from rougher runs with fewer k-points, on the structure relaxed from parallel spins. With the two compared states relaxed and with the full k-points, this state lies 56 meV per Mn below parallel spins. The list leaves out further states, from −16.1 up."]}}